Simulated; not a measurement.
{"formula": "KTl2TiBr6", "space_group": "P-1", "property": "relaxed structure and formation energy", "method": {"name": "r²SCAN+U+rVV10 (U = 1.4 eV on Ti)", "program": "our DFT code", "known_error": "On oxides and halides with a U in our tests, it missed measured formation enthalpies by 0.03 eV per atom and volumes by 2% on average. Its competing phases and elements may have used any of our builds. Put on one zero, their energies agreed within 0.13 meV per atom in nine of ten, but about one magnetic run in fifty ended in another state."}, "notes": ["A learned potential took the relaxation's first steps, and DFT finished it. No distortion of lower symmetry was looked for, except any that an order of spins or orbitals brings, so the crystal may be unstable against one.", "The values with spin–orbit coupling rest on a further run, with no atom moved and the spins started along c. All the others leave it out. In our tests on six compounds, our DFT code and VASP differed by 0.01 eV per atom on average in the coupling's effect on the formation energy.", "The hull is built from a list of measured and predicted phases of these elements, in the same method. Most of those were relaxed by a learned potential and then loosely by DFT, which in a few left the potential's cell as it was.", "The energies of the metals with a U, and of O₂, F₂ and Cl₂, each have a shift that is fitted to measured formation enthalpies.", "A label such as Br1 counts that element's sites, in the structure's order.", "The formation energy is relative to bcc K, hcp Tl, Ti's fitted energy and solid Br₂.", "Our list of phases has no other structure of this formula, so none was compared.", "In our tests on five chlorides and bromides, the gap in r²SCAN with a U was up to 1.5 eV too narrow.", "r²SCAN+U+rVV10 can choose the wrong magnetic order, or give one to a crystal that really has none.", "A U can give moments to a compound with one d electron that really has none, as it does the metal SrVO₃, and VO₂, whose ions really pair.", "With a U, an order of the d orbitals can distort a crystal far more than it really does."], "caution": "Some of these results are doubtful; see the notes after them.", "structure": {"cell": {"a": 7.365, "b": 7.457, "c": 7.489, "alpha": 66.48, "beta": 66.64, "gamma": 66.59}, "sites": [["K", "1a", 0, 0, 0], ["Tl", "2i", 0.2643, 0.2561, 0.2677], ["Ti", "1h", 0.5, 0.5, 0.5], ["Br", "2i", 0.1779, 0.3682, 0.6893], ["Br", "2i", 0.3014, 0.8205, 0.6336], ["Br", "2i", 0.3719, 0.6944, 0.1796]], "relaxed_in": "r²SCAN+U+rVV10 (U = 1.4 eV on Ti)", "before_relaxation": {"source": "a calculated one from the Alexandria database", "space_group": "R3", "cell": {"a": 7.964, "c": 19.906}, "sites": [["K", "3a", 0, 0, 0], ["Tl", "3a", 0, 0, 0.2093], ["Tl", "3a", 0, 0, 0.7176], ["Ti", "3a", 0, 0, 0.5064], ["Br", "9b", 0.0403, 0.7593, 0.5851], ["Br", "9b", 0.0932, 0.3724, 0.1003]]}}, "values": {"formation_energy_eV_per_atom": -1.337, "energy_above_hull_meV_per_atom": 19, "band_gap_eV": 1.51, "gap_is_direct": false, "least_direct_gap_eV": 1.73, "density_g_per_cm3": 4.88, "volume_Å3_per_atom": 33.2, "magnetic_order": "ferromagnetic", "kind_of_order_is_decided_in_this_method": false, "net_moment_μB_per_formula_unit": 1.0, "formation_energy_with_spin_orbit_eV_per_atom": -1.299, "band_gap_with_spin_orbit_eV": 1.49, "dimensions_of_bonding": 3, "is_polar": false, "nearest_neighbours_Å": {"Ti–Br": 2.58, "K–Br": 3.16, "Tl–Br": 3.3}, "neighbours": {"K": "6 Br (4 at 3.16 and 2 at 3.17 Å) [KBr₆ octahedron, angles 77 to 103°]", "Tl": "6 Br at 3.30 to 3.42 Å", "Ti": "6 Br (4 at 2.58 and 2 at 2.61 Å) [TiBr₆ octahedron]", "Br1": "1 Ti at 2.58 Å, 1 K at 3.16 Å and 2 Tl at 3.34 and 3.35 Å", "Br2": "1 Ti at 2.61 Å, 1 K at 3.16 Å and 2 Tl at 3.30 and 3.35 Å", "Br3": "1 Ti at 2.58 Å, 1 K at 3.17 Å and 2 Tl at 3.35 and 3.42 Å"}, "lowest_mixture_of_other_formulas": [{"formula": "K3Ti2Br9", "space_group": "P2_1", "share_of_atoms": 0.467, "formation_energy_eV_per_atom": -1.679, "structure_is_by_analogy": true}, {"formula": "TlBr", "space_group": "Pm-3m", "share_of_atoms": 0.4, "formation_energy_eV_per_atom": -0.954, "structure_is_from": "the Materials Project"}, {"formula": "TiBr3", "space_group": "P-1", "share_of_atoms": 0.133, "formation_energy_eV_per_atom": -1.432, "structure_is_from": "the Materials Project"}], "energy_above_that_mixture_meV_per_atom": 19}, "notes_on_the_results": {"notes": ["Another state ties with parallel spins, which are shown by convention.", "The crystal's relaxation began in space group R3 with 10 atoms in the primitive cell, and didn't keep that symmetry.", "Through its 6 Br, Tl shares a face with 1 Ti, edges with 3 Tl, and corners with 3 Ti. Through its 6 Br, Ti shares faces with 2 Tl, and corners with 6 Tl. That count leaves out K.", "Without a learned potential's first steps, DFT ends in a similar structure, which isn't clearly lower.", "The magnetic order is undecided, since the lowest states are too close to rank with confidence. The spins lie 7.4 Å or more apart and hardly couple, so they would be paramagnetic at all but the lowest temperatures.", "The gap depends on the order: in r²SCAN+U+rVV10 and on the same k-points, another state, with opposed spins and no net moment, has a gap that is 0.21 eV wider.", "Occupations of the d shells' natural orbitals, out of 1 for each spin, with U = 1.4 eV on Ti: Ti, majority 0.99, 0.29, 0.25, 0.10 × 2 and minority 0.24, 0.23, 0.09, 0.08, 0.06.", "The electrons with a U may settle in several states, and this is the lowest that a search found in this cell. The orbitals with a U have less symmetry than the starting structure, and the atoms were free to follow.", "The band gap is indirect, from the zone-boundary point k = (0.5, 0.5, 0.5) to Γ. Both edges of the gap belong to the majority spin. The least direct gap within one spin lies at the zone-boundary point k = (0.5, 0.5, 0.5). Here k is in the reciprocal axes of the conventional cell."]}, "run_times": {"relaxation_and_ground_state": ["The learned potential PET-MAD, first guess at the structure, which DFT may not use (10 atoms): 12 s on 4 vCPUs (AMD EPYC).", "Our DFT code, r²SCAN+U+rVV10 single point, 2 runs (10 atoms, 3×3×3 k-mesh, spin-polarised): 57 to 75 s each on 4 vCPUs (Intel Xeon).", "Our DFT code, r²SCAN+U+rVV10 search for the lowest filling of the orbitals, 6 runs (10 atoms, spin-polarised, light settings): from 4.2 min (8 k-points) to 9.8 min (2×2×2 k-mesh) on 4 vCPUs (Intel Xeon), summing to 38 min.", "Our DFT code, r²SCAN+U+rVV10 single point, 18 runs (10 atoms, 3×3×3 k-mesh): from 16 s (light settings) to 2.3 min (spin-polarised, light settings) on 4 vCPUs (Intel Xeon), summing to 16 min.", "Our DFT code, r²SCAN+U+rVV10 single point, 34 runs (spin-polarised, light settings): from 11 s (10 atoms, 36 k-points) to 50 s (20 atoms, 54 k-points) on 16 vCPUs, summing to 17 min.", "Our DFT code, r²SCAN+U+rVV10 relaxation, 15 runs (spin-polarised): from 19 s (10 atoms, 3×3×3 k-mesh, 3 steps) to 3.8 min (20 atoms, 18 k-points, 19 steps) on 16 vCPUs, summing to 26 min.", "Our DFT code, r²SCAN+U+rVV10 single point with band energies, 3 runs (10 atoms, spin-polarised): from 18 s (144 k-points, bands at 126 k-points) to 32 s (144 k-points, bands at 14 k-points) on 16 vCPUs, summing to 69 s.", "Our DFT code, r²SCAN+U+rVV10+SOC single point with band energies (10 atoms, 3×3×3 k-mesh, bands at 20 k-points): 16 s on 16 vCPUs (AMD EPYC).", "Together these used 15 vCPU-hours."]}}